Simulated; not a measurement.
{"material": "amorphous SiO₂/largely crystalline HfO₂ with an oxide layer of 75% Ti and 25% Ho", "family": "dipole layers between amorphous silica and largely crystalline hafnia", "design": {"dopant": "Ho", "codopant": "Ti", "share": 75}, "added_cations_1e14_per_cm2": {"Ho": 1.81, "Ti": 5.44}, "method": "Learned potentials made this structure. NEP89 quenched the two films, and PET-MAD relaxed them, and then, with every mass set to 25 u, melted the middle of the stack at 5000 K, held it at 3200 K for 4.5 ps, cooled it to 1400 K in 9 ps and then to 100 K, and relaxed it. r²SCAN in our DFT code at 500 eV (PAW, Γ point, dipole correction) then relaxed it for up to 12 steps, towards 0.12 eV/Å. Atoms tagged 0 stayed where the potentials put them, and those tagged 2 moved as one body. The undoped stacks' and crystalline oxides' values were calculated beforehand in our DFT code, with the same PAW files. A threshold shift is the vacuum step of a blank, which is the same stack with a layer of HfO₂, less this stack's. The learned potential is poor for open 4f shells, so it melted Y in place of Ho, and only the DFT relaxation tells the two apart. There Ho is trivalent, with its 4f electrons held in the core, so their levels are left out of the gap.", "check_against_measurements": "This method missed its check: for six elements, differences between mean shifts were 0.32 V off, where 0.25 was allowed and predicting no change gives 0.44. That supports a large change's direction, and not its size. The other quantities are unchecked. No measured shift was compared for Ho. Measured with Ti alone, in other stacks: about +0.25 V for 1 nm of its oxide (Maeng et al., Applied Physics Letters 96, 082905, 2010).", "limits": "There is no silicon channel, gate metal or fixed charge, and the layer was put at the interface by hand. The potentials have no explicit long-range electrostatics. PET-MAD's energies favour large dipoles more than r²SCAN's do, so it probably exaggerates differences between layers. The slab's free faces can set its gap. The melt's height is fixed by an assumed volume for each oxide, which the added thickness mostly repeats.", "note": "This is one small glass. Its step scatters from glass to glass by 0.6 to 1.2 V, depending on the layer, so only the mean of many is a prediction. A state's shares are as our DFT code divides it among the atoms, and another division would give other shares.", "caution": "Some of these results are doubtful; see the notes after them.", "zero_of_the_shifts": "The blank only adds HfO₂ to HfO₂, which should shift nothing, yet its vacuum step lies 0.26 ± 0.05 V from that of the stack with no layer, for an unknown cause. So the zero of these shifts is unsure by about that much, and those from the blank were mostly more negative than the measured ones. This layer's mean shift is negative from the blank and positive from the stack with no layer, so the calculation doesn't show which way it moves a threshold.", "threshold_shift_of_all_cells_V": {"mean": -0.212, "standard_error": 0.063, "cells": 127, "mean_from_the_stack_with_no_layer": 0.057}, "r2SCAN": {"vacuum_step_hafnia_less_silica_eV": -1.586, "slab_gap_eV": 2.714, "highest_filled_state_shares": {"O": 0.95, "Si": 0.0, "Hf": 0.05, "Ti": 0.0, "Ho": 0.0}, "lowest_empty_state_shares": {"O": 0.19, "Si": 0.01, "Hf": 0.01, "Ti": 0.79, "Ho": 0.0}, "threshold_shift_V": 0.203, "largest_force_left_eV_per_angstrom": 0.063, "dopants": {"Ho": {"effective_coordination_number": 6.11, "oxygen_bond_angstrom": 2.293, "share_of_its_oxygens_on_Si": 0.09, "share_of_its_oxygens_on_Hf": 0.64}, "Ti": {"effective_coordination_number": 4.1, "oxygen_bond_angstrom": 1.871, "share_of_its_oxygens_on_Si": 0.33, "share_of_its_oxygens_on_Hf": 0.62}}, "Si_O_Si_bridges": 42, "oxygens_on_one_Si": 12, "O_O_bonds": 0}, "structure_from_the_learned_potentials": {"cell_angstrom": [10.5, 10.5, 29.0], "elements": "O O O O O O O O Si O Si O O O Si O Si O O Si O Si O O Si Si Si O O O Si O O O Si O Si O O O Si O O O O O O O O Si Si Si Si O Si O O O O Si O O Si O Si O Si O O O Si Si Hf O O Hf Hf O O O O Hf O O O O O Hf O Hf O O O O Hf O O Hf O Hf O Hf O O O O O O Hf O O O O Hf Hf Hf O Hf O O Hf O O O Hf O Hf O O O Hf Hf O O Hf O Hf O O O Hf O Hf O O Ti Ti O O O Ho Ti O O O O O Ti O Ho Ti O O Ti O O O", "tags": "00101010110110110010100000011110010101010110100010100010111100111010101121212222121221211112112121121212221122221211212211212212212211211112121111111111111111111111111", "positions_angstrom": [[5.346, 7.885, 5.507], [6.791, 5.822, 5.908], [8.338, 9.713, 10.149], [0.037, 2.566, 6.723], [6.314, 7.614, 9.904], [3.437, 4.273, 8.142], [5.01, 1.908, 12.053], [1.665, 0.792, 5.755], [3.617, 8.826, 11.267], [5.997, 0.39, 10.075], [1.586, 2.216, 6.517], [7.43, 5.147, 10.038], [9.205, 1.403, 12.704], [2.336, 8.826, 7.253], [7.551, 0.53, 9.595], [1.769, 3.456, 10.022], [7.77, 0.373, 6.356], [4.191, 5.452, 5.883], [3.948, 8.435, 9.735], [1.474, 7.513, 7.73], [0.055, 2.886, 14.947], [8.383, 5.905, 6.177], [7.542, 0.557, 7.951], [5.347, 9.317, 7.703], [9.937, 8.491, 5.967], [5.214, 8.133, 8.818], [2.143, 9.734, 5.892], [2.621, 1.725, 13.34], [9.453, 9.279, 12.532], [3.599, 10.464, 11.173], [8.641, 2.584, 11.752], [5.153, 6.782, 7.903], [8.458, 3.424, 8.042], [5.079, 0.952, 16.551], [2.932, 2.97, 8.957], [9.609, 2.452, 17.621], [5.375, 6.476, 6.306], [10.313, 7.999, 10.477], [8.534, 5.994, 7.802], [1.962, 7.939, 16.394], [9.028, 3.075, 6.544], [8.329, 8.015, 16.394], [10.058, 4.863, 9.423], [8.937, 9.77, 6.056], [2.171, 8.154, 11.607], [9.098, 7.178, 5.43], [3.725, 9.862, 5.451], [1.899, 6.135, 6.95], [8.16, 1.856, 10.345], [8.52, 4.809, 8.912], [8.993, 8.604, 11.147], [2.922, 4.879, 6.711], [5.168, 9.394, 6.075], [10.449, 7.977, 7.421], [8.298, 9.351, 17.287], [0.84, 8.941, 5.188], [8.116, 7.312, 11.553], [10.016, 3.459, 11.534], [7.454, 3.406, 12.474], [0.514, 4.334, 10.601], [6.382, 10.398, 5.642], [2.355, 1.893, 7.903], [9.17, 0.01, 13.507], [4.127, 2.2, 9.683], [4.257, 1.617, 13.443], [8.192, 1.866, 5.847], [4.681, 1.084, 10.695], [2.261, 3.598, 5.919], [1.775, 7.086, 9.231], [8.988, 4.465, 5.692], [1.188, 7.212, 10.72], [6.904, 6.453, 10.903], [4.098, 2.554, 23.387], [2.362, 1.222, 15.887], [2.809, 4.307, 23.757], [5.986, 0.568, 18.38], [1.432, 4.306, 22.287], [0.31, 9.556, 21.991], [8.09, 6.049, 21.796], [8.084, 9.551, 21.796], [4.254, 0.923, 19.536], [4.094, 9.554, 23.388], [9.71, 1.085, 19.795], [5.563, 6.055, 21.989], [5.248, 7.804, 23.808], [2.657, 4.023, 15.788], [2.836, 9.554, 21.804], [6.423, 4.468, 13.843], [4.813, 0.283, 14.184], [5.729, 4.32, 18.28], [6.961, 4.316, 20.038], [8.054, 7.803, 23.748], [6.926, 0.98, 20.129], [7.032, 6.128, 18.114], [1.431, 7.807, 22.289], [9.756, 6.917, 18.796], [2.803, 0.804, 23.759], [3.116, 9.651, 19.713], [1.703, 7.889, 19.883], [4.1, 6.054, 23.385], [1.506, 2.523, 18.304], [6.683, 4.305, 22.282], [6.828, 6.584, 14.42], [10.495, 7.807, 23.812], [5.25, 4.304, 23.81], [2.806, 7.807, 23.76], [4.849, 2.825, 14.449], [7.106, 9.207, 18.429], [9.343, 9.554, 23.38], [2.84, 6.058, 21.804], [0.312, 2.556, 21.991], [5.559, 9.556, 21.992], [1.695, 5.871, 18.015], [9.345, 2.555, 23.381], [5.676, 7.711, 18.733], [3.053, 2.626, 19.675], [5.246, 0.805, 23.812], [3.021, 6.009, 19.678], [8.053, 0.807, 23.745], [10.493, 0.805, 23.809], [7.78, 6.063, 16.128], [4.545, 9.351, 18.092], [8.056, 4.307, 23.758], [6.902, 7.46, 20.241], [6.676, 0.806, 22.28], [8.087, 2.563, 21.797], [0.782, 8.006, 18.043], [0.315, 6.057, 21.996], [10.497, 4.303, 23.811], [1.756, 0.827, 20.154], [1.43, 0.806, 22.287], [9.344, 6.053, 23.383], [7.708, 10.318, 14.174], [9.477, 4.244, 19.724], [6.679, 7.806, 22.279], [4.185, 7.779, 20.056], [0.365, 4.256, 18.326], [4.415, 6.169, 18.022], [6.126, 4.721, 16.243], [2.838, 2.552, 21.805], [8.311, 6.019, 19.758], [5.56, 2.556, 21.991], [8.224, 2.5, 19.646], [8.315, 4.646, 14.738], [7.489, 2.365, 15.189], [3.671, 2.664, 16.076], [1.18, 1.544, 14.506], [1.683, 4.347, 20.112], [6.037, 5.836, 12.133], [1.061, 5.702, 11.334], [3.274, 6.158, 16.067], [6.567, 0.846, 15.209], [9.418, 4.887, 16.902], [1.811, 9.899, 18.148], [4.651, 8.318, 12.383], [4.124, 3.075, 17.802], [7.571, 0.222, 16.724], [9.051, 3.254, 15.862], [4.509, 7.944, 15.308], [3.484, 9.696, 16.118], [0.418, 0.899, 18.588], [4.395, 5.616, 14.112], [0.022, 0.137, 14.461], [5.19, 7.166, 13.743], [6.787, 2.551, 18.156], [4.249, 4.353, 19.862], [9.842, 9.666, 17.781]]}, "structure_after_r2SCAN": {"cell_angstrom": [10.5, 10.5, 29.0], "elements": "O O O O O O O O Si O Si O O O Si O Si O O Si O Si O O Si Si Si O O O Si O O O Si O Si O O O Si O O O O O O O O Si Si Si Si O Si O O O O Si O O Si O Si O Si O O O Si Si Hf O O Hf Hf O O O O Hf O O O O O Hf O Hf O O O O Hf O O Hf O Hf O Hf O O O O O O Hf O O O O Hf Hf Hf O Hf O O Hf O O O Hf O Hf O O O Hf Hf O O Hf O Hf O O O Hf O Hf O O Ti Ti O O O Ho Ti O O O O O Ti O Ho Ti O O Ti O O O", "tags": "00101010110110110010100000011110010101010110100010100010111100111010101121212222121221211112112121121212221122221211212211212212212211211112121111111111111111111111111", "positions_angstrom": [[5.346, 7.885, 5.507], [6.791, 5.822, 5.908], [8.41, 9.809, 10.176], [0.037, 2.566, 6.723], [6.346, 7.643, 9.892], [3.437, 4.273, 8.142], [5.141, 1.968, 12.029], [1.665, 0.792, 5.755], [3.698, 8.88, 11.293], [6.026, 0.416, 10.073], [1.586, 2.216, 6.517], [7.453, 5.17, 10.05], [9.298, 1.465, 12.639], [2.336, 8.826, 7.253], [7.578, 0.587, 9.596], [1.78, 3.49, 10.018], [7.77, 0.373, 6.356], [4.191, 5.452, 5.883], [3.981, 8.468, 9.76], [1.474, 7.513, 7.73], [0.308, 3.077, 14.926], [8.383, 5.905, 6.177], [7.542, 0.557, 7.951], [5.347, 9.317, 7.703], [9.937, 8.491, 5.967], [5.214, 8.133, 8.818], [2.143, 9.734, 5.892], [2.79, 1.921, 13.338], [9.498, 9.331, 12.584], [3.64, 10.515, 11.207], [8.689, 2.656, 11.736], [5.153, 6.782, 7.903], [8.458, 3.424, 8.042], [5.402, 1.285, 16.566], [2.932, 2.97, 8.957], [9.903, 2.824, 17.624], [5.375, 6.476, 6.306], [10.462, 8.177, 10.502], [8.534, 5.994, 7.802], [2.296, 8.311, 16.376], [9.028, 3.075, 6.544], [8.662, 8.359, 16.353], [10.07, 4.891, 9.396], [8.937, 9.77, 6.056], [2.291, 8.14, 11.656], [9.098, 7.178, 5.43], [3.725, 9.862, 5.451], [1.899, 6.135, 6.95], [8.152, 1.937, 10.344], [8.52, 4.809, 8.912], [9.098, 8.704, 11.148], [2.922, 4.879, 6.711], [5.168, 9.394, 6.075], [10.449, 7.977, 7.421], [8.65, 9.696, 17.251], [0.84, 8.941, 5.188], [8.254, 7.367, 11.454], [10.051, 3.536, 11.523], [7.554, 3.492, 12.52], [0.54, 4.395, 10.574], [6.382, 10.398, 5.642], [2.355, 1.893, 7.903], [9.313, 0.123, 13.504], [4.126, 2.22, 9.705], [4.43, 1.828, 13.455], [8.192, 1.866, 5.847], [4.726, 1.124, 10.708], [2.261, 3.598, 5.919], [1.818, 7.111, 9.232], [8.988, 4.465, 5.692], [1.269, 7.274, 10.729], [6.998, 6.521, 10.884], [4.524, 2.921, 23.344], [2.589, 1.493, 15.892], [3.235, 4.674, 23.714], [6.352, 0.911, 18.378], [1.858, 4.672, 22.244], [0.736, 9.923, 21.948], [8.516, 6.416, 21.754], [8.511, 9.918, 21.753], [4.635, 1.28, 19.515], [4.521, 9.921, 23.345], [10.102, 1.442, 19.785], [5.989, 6.422, 21.947], [5.675, 8.171, 23.766], [2.876, 4.356, 15.833], [3.262, 9.921, 21.762], [6.676, 4.688, 13.89], [4.968, 0.529, 14.264], [6.088, 4.649, 18.23], [7.352, 4.67, 19.984], [8.48, 8.169, 23.706], [7.342, 1.332, 20.086], [7.392, 6.458, 18.05], [1.858, 8.174, 22.246], [10.121, 7.247, 18.737], [3.23, 1.171, 23.716], [3.503, 9.995, 19.677], [2.086, 8.241, 19.854], [4.526, 6.421, 23.342], [1.848, 2.877, 18.266], [7.11, 4.672, 22.239], [7.132, 6.874, 14.391], [10.921, 8.174, 23.77], [5.677, 4.671, 23.767], [3.232, 8.174, 23.718], [5.007, 3.09, 14.403], [7.461, 9.55, 18.391], [9.769, 9.921, 23.337], [3.266, 6.425, 21.761], [0.739, 2.923, 21.948], [5.985, 9.923, 21.949], [2.053, 6.239, 17.98], [9.771, 2.922, 23.338], [6.048, 8.043, 18.68], [3.426, 2.987, 19.629], [5.672, 1.172, 23.769], [3.403, 6.36, 19.636], [8.479, 1.174, 23.702], [10.919, 1.172, 23.766], [8.141, 6.386, 16.06], [4.909, 9.692, 18.071], [8.482, 4.674, 23.715], [7.281, 7.808, 20.186], [7.102, 1.173, 22.237], [8.513, 2.93, 21.754], [1.137, 8.369, 18.023], [0.742, 6.424, 21.953], [10.924, 4.67, 23.768], [2.153, 1.193, 20.116], [1.856, 1.172, 22.244], [9.771, 6.42, 23.34], [7.862, 10.505, 14.225], [9.864, 4.611, 19.675], [7.105, 8.173, 22.236], [4.575, 8.119, 20.016], [0.722, 4.625, 18.266], [4.761, 6.503, 17.966], [6.515, 5.004, 16.203], [3.264, 2.919, 21.762], [8.673, 6.37, 19.71], [5.986, 2.923, 21.949], [8.612, 2.865, 19.586], [8.627, 4.916, 14.679], [7.726, 2.679, 15.175], [3.869, 2.98, 16.064], [1.375, 1.695, 14.506], [2.076, 4.705, 20.059], [6.214, 5.962, 12.194], [1.069, 5.763, 11.32], [3.53, 6.502, 16.087], [6.828, 1.146, 15.232], [9.791, 5.213, 16.807], [2.182, 10.248, 18.134], [4.786, 8.446, 12.39], [4.449, 3.423, 17.752], [7.938, 0.586, 16.708], [9.326, 3.55, 15.838], [4.831, 8.236, 15.35], [3.832, 10.018, 16.123], [0.806, 1.244, 18.583], [4.678, 5.878, 14.233], [0.181, 0.301, 14.429], [5.456, 7.412, 13.792], [7.129, 2.891, 18.127], [4.639, 4.704, 19.822], [10.19, 10.001, 17.754]]}, "notes_on_the_results": {"known_limit": "Where our DFT code holds a lanthanide's 4f shell in the core, it uses pslibrary's PAW files with an added f projector. That projector was set by agreement with VASP, so a repeat in VASP isn't wholly independent. "}, "run_times": ["melt and quench of 2 cells with the learned potential PET-MAD, 64 runs (167 atoms): 1,998 to 6,622 s each on 4 vCPUs (AMD EPYC, Intel Xeon).", "r²SCAN relaxation in our DFT code, 128 runs (167 atoms): 124 to 1,223 s each on 16 vCPUs (AMD EPYC, Intel Xeon).", "HSE06 single point in our DFT code, 4 runs (167 atoms): 518 to 1,206 s each on 16 vCPUs (AMD EPYC, Intel Xeon)."]}